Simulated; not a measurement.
{"formula": "CaCo3Si4O12", "space_group": "P1", "property": "electric field gradients and quadrupole couplings", "method": {"name": "r²SCAN+U (U = 2.3 eV on Co)", "program": "dft", "known_error": "In our tests on 74 crystals, none a known magnet or with a U, 83 quadrupole couplings lay typically 10% from the measured ones, but small ones can be far off, and in four salts with nearly degenerate d orbitals Fe's Mössbauer splittings were mostly 1.6 to 3 times too large."}, "notes": ["The gradients are for atoms at rest. Vzz is the tensor's principal value of largest size. A coupling is the size of eQVzz/h, for the isotope's tabulated quadrupole moment Q (Stone, IAEA, INDC(NDS)-0833, 2021). A site's number counts its element's sites in the structure's order.", "The gradients are those of the magnetic state, whose order, uneven filling of the orbitals or slight distortion can give a site a gradient or an asymmetry that the structure's symmetry forbids. Where it makes a site's atoms differ, the largest is given. An NQR line leaves out the hyperfine field of that order, which would split it.", "The remaining notes are on the crystal's structure and ground state.", "In our tests on oxides, the gap in r²SCAN with a U missed measured ones by 0.5 eV on average, and was about as often too wide as too narrow.", "r²SCAN+U can choose the wrong magnetic order, or give one to a crystal that really has none.", "With a U, an order of the d orbitals can distort a crystal far more than it really does."], "caution": "Some of these results are doubtful; see the notes after them.", "values": {"sites": {"Ca": {"Vzz_1e21_V_per_m2": 4.35, "asymmetry": 0.96, "isotope": "43Ca", "quadrupole_coupling_size_MHz": 4.29, "highest_NQR_line_MHz": 0.829}, "Co1": {"Vzz_1e21_V_per_m2": 9.81, "asymmetry": 0.66, "Vzz_axis": "at 62° to its shortest bond (to O)", "isotope": "59Co", "quadrupole_coupling_size_MHz": 99.6, "highest_NQR_line_MHz": 20.4}, "Co2": {"Vzz_1e21_V_per_m2": 9.95, "asymmetry": 0.52, "Vzz_axis": "at 46° to its shortest bond (to O)", "isotope": "59Co", "quadrupole_coupling_size_MHz": 101, "highest_NQR_line_MHz": 21.0}, "Co3": {"Vzz_1e21_V_per_m2": 8.3, "asymmetry": 0.32, "Vzz_axis": "at 75° to its shortest bond (to O)", "isotope": "59Co", "quadrupole_coupling_size_MHz": 84.3, "highest_NQR_line_MHz": 17.9}, "Si1": {"Vzz_1e21_V_per_m2": -3.59, "asymmetry": 0.35}, "Si2": {"Vzz_1e21_V_per_m2": -3.47, "asymmetry": 0.34}, "Si3": {"Vzz_1e21_V_per_m2": -3.86, "asymmetry": 0.42}, "Si4": {"Vzz_1e21_V_per_m2": -3.97, "asymmetry": 0.44}, "O1": {"Vzz_1e21_V_per_m2": 5.32, "asymmetry": 0.5, "isotope": "17O", "quadrupole_coupling_size_MHz": 3.29, "highest_NQR_line_MHz": 0.945}, "O2": {"Vzz_1e21_V_per_m2": 5.57, "asymmetry": 0.9, "isotope": "17O", "quadrupole_coupling_size_MHz": 3.45, "highest_NQR_line_MHz": 0.926}, "O3": {"Vzz_1e21_V_per_m2": 8.51, "asymmetry": 0.1, "isotope": "17O", "quadrupole_coupling_size_MHz": 5.27, "highest_NQR_line_MHz": 1.58}, "O4": {"Vzz_1e21_V_per_m2": 7.77, "asymmetry": 0.42, "isotope": "17O", "quadrupole_coupling_size_MHz": 4.81, "highest_NQR_line_MHz": 1.4}, "O5": {"Vzz_1e21_V_per_m2": 4.38, "asymmetry": 0.26, "isotope": "17O", "quadrupole_coupling_size_MHz": 2.71, "highest_NQR_line_MHz": 0.803}, "O6": {"Vzz_1e21_V_per_m2": 5.75, "asymmetry": 0.15, "isotope": "17O", "quadrupole_coupling_size_MHz": 3.56, "highest_NQR_line_MHz": 1.06}, "O7": {"Vzz_1e21_V_per_m2": 5.81, "asymmetry": 0.15, "isotope": "17O", "quadrupole_coupling_size_MHz": 3.6, "highest_NQR_line_MHz": 1.07}, "O8": {"Vzz_1e21_V_per_m2": 4.26, "asymmetry": 0.24, "isotope": "17O", "quadrupole_coupling_size_MHz": 2.64, "highest_NQR_line_MHz": 0.783}, "O9": {"Vzz_1e21_V_per_m2": 7.77, "asymmetry": 0.42, "isotope": "17O", "quadrupole_coupling_size_MHz": 4.81, "highest_NQR_line_MHz": 1.4}, "O10": {"Vzz_1e21_V_per_m2": 8.48, "asymmetry": 0.1, "isotope": "17O", "quadrupole_coupling_size_MHz": 5.25, "highest_NQR_line_MHz": 1.57}, "O11": {"Vzz_1e21_V_per_m2": 5.72, "asymmetry": 0.91, "isotope": "17O", "quadrupole_coupling_size_MHz": 3.54, "highest_NQR_line_MHz": 0.95}, "O12": {"Vzz_1e21_V_per_m2": 5.43, "asymmetry": 0.55, "isotope": "17O", "quadrupole_coupling_size_MHz": 3.36, "highest_NQR_line_MHz": 0.958}}}, "structure": {"cell": {"a": 5.25, "b": 6.622, "c": 6.626, "alpha": 84.98, "beta": 77.43, "gamma": 77.66}, "sites": [["Ca", "1a", 0, 0, 0], ["Co", "1a", 0.0003, 0.3896, 0.613], ["Co", "1a", 0.5005, 0.1999, 0.8007], ["Co", "1a", 0.5005, 0.5564, 0.4469], ["Si", "1a", 0.4908, 0.1022, 0.3194], ["Si", "1a", 0.5091, 0.6815, 0.8997], ["Si", "1a", 0.9992, 0.9152, 0.4958], ["Si", "1a", 0.9997, 0.5038, 0.0862], ["O", "1a", 0.098, 0.3284, 0.9168], ["O", "1a", 0.1155, 0.6793, 0.5638], ["O", "1a", 0.2419, 0.6339, 0.0719], ["O", "1a", 0.2473, 0.9815, 0.3193], ["O", "1a", 0.3978, 0.2694, 0.4991], ["O", "1a", 0.4207, 0.9098, 0.8092], ["O", "1a", 0.5802, 0.1924, 0.0907], ["O", "1a", 0.6023, 0.5031, 0.7309], ["O", "1a", 0.753, 0.6807, 0.0194], ["O", "1a", 0.7572, 0.9293, 0.3664], ["O", "1a", 0.8823, 0.4352, 0.3214], ["O", "1a", 0.9028, 0.0836, 0.6718]], "relaxed_in": "r²SCAN+U (U = 2.3 eV on Co)", "starting_structure": "a calculated one from the Materials Project"}, "ground_state": {"method": "r²SCAN+U", "program": "dft", "energy_above_hull_meV_per_atom": 14, "magnetic_order": "antiferromagnetic"}, "notes_on_the_results": {"notes": ["By Löwdin's projections, Co1's d orbitals hold 7.22 electrons, and dxy + dx²−y² − (dxz + dyz)/2 − dz² is +0.39, with z along the axis of Vzz; Co2's d orbitals hold 7.22 electrons, and dxy + dx²−y² − (dxz + dyz)/2 − dz² is +0.40, with z along the axis of Vzz; Co3's d orbitals hold 7.22 electrons, and dxy + dx²−y² − (dxz + dyz)/2 − dz² is +0.20, with z along the axis of Vzz. These counts move charge from anions to cations, so they compare only between sites with like neighbours, and to about 0.03 electron. A positive imbalance makes Vzz more positive, but uneven p orbitals, which aren't counted, often outweigh it.", "Where the asymmetry is near 1, Vzz's sign and axis say little.", "The remaining notes are on the crystal's structure and ground state.", "The crystal's structure is within 0.1 Å of space group C2.", "The crystal's relaxation began in space group C2 with 20 atoms in the primitive cell, and didn't keep that symmetry.", "The electrons with a U may settle in several states, and this is the lowest that a search found in this cell."]}, "run_times": {"this_property": ["r²SCAN+U single point with electric field gradients (40 atoms, 96 k-points, spin-polarised): 2.3 min on 16 vCPUs (AMD EPYC).", "r²SCAN+U single point (40 atoms, 96 k-points, spin-polarised): 3.1 min on 16 vCPUs (AMD EPYC).", "Together these used 86 vCPU-minutes."]}}